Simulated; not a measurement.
{"formula": "Ba2P7I", "space_group": "P2_1/m", "property": "band gap", "method": {"name": "HSE06, without phonons or spin–orbit coupling, but for the values that name the coupling", "program": "dft", "known_error": "In our tests on 150 semiconductors to which it gave 1 to 4 eV, HSE06 missed the measured gap by 0.3 eV on average, and was up to about 1 eV too narrow in ionic ones."}, "notes": ["The change that spin–orbit coupling makes to the gap is from HSE06 made self-consistent with it.", "Coordinates of k are in the reciprocal axes of the conventional cell."], "values": {"band_gap_eV": 2.31, "gap_type": "indirect", "valence_top_at": "zone-boundary point k = (0, 0, 0.5)", "conduction_bottom_at": "zone-boundary point k = (0.5, 0.5, 0)", "least_direct_gap_eV": 2.55, "least_direct_gap_at": "zone-boundary point k = (0.5, 0, 0)", "band_gap_with_spin_orbit_eV": 2.31, "least_direct_gap_with_spin_orbit_eV": 2.55}, "structure": {"cell": {"a": 6.385, "b": 6.923, "c": 12.073, "beta": 95.99}, "sites": [["Ba", "2e", 0.0744, 0.25, 0.361], ["Ba", "2e", 0.302, 0.25, 0.9507], ["P", "2e", 0.4984, 0.25, 0.5519], ["P", "2e", 0.8344, 0.25, 0.5937], ["P", "2e", 0.8361, 0.25, 0.775], ["P", "4f", 0.3682, 0.5054, 0.1995], ["P", "4f", 0.3648, 0.0809, 0.6855], ["I", "2e", 0.8438, 0.25, 0.0864]], "relaxed_in": "r²SCAN+rVV10", "starting_structure": "a calculated one from the Materials Project"}, "ground_state": {"method": "r²SCAN+rVV10", "program": "dft", "energy_above_hull_meV_per_atom": 0, "band_gap_eV": 1.85, "band_gap_with_spin_orbit_eV": 1.84, "magnetic_order": "none"}, "run_times": {"this_property": ["HSE06 single point with band energies (20 atoms, 24 k-points, bands at 6 k-points): 38 s on 32 vCPUs (AMD EPYC).", "HSE06 single point with band energies (20 atoms, 8 k-points, bands at 1 k-point): 18 s on 16 vCPUs (AMD EPYC).", "HSE06+SOC single point with band energies (20 atoms, 8 k-points, bands at 1 k-point): 88 s on 32 vCPUs (AMD EPYC).", "Together these used 72 vCPU-minutes."]}}